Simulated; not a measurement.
{"material": "amorphous Ta₀.₆Y₀.₄O₂.₁ on 4H-SiC", "family": "amorphous insulators on GaN and silicon carbide", "design": {"channel": "4H-SiC", "host": "Ta", "guest": "Y", "share": 0.4, "nitrogen": 0}, "what": "one cell of amorphous Ta₀.₆Y₀.₄O₂.₁", "formula": "Ta19Y13O67", "method": "Quenched from the melt with the learned potential PET-MAD, which also gave the vibrations, and relaxed with its cell in r²SCAN (our DFT code). The gap with vibrations is from one snapshot, so its difference from the gap at rest is noisy. A gap is at Γ. It passes over one filled level for every 20 anions, and up to as many empty ones that are spread over fewer than ten atoms. The optical permittivity is from r²SCAN in VASP.", "check_against_measurements": {"summary": "Barriers for holes were compared with 18 photoemission values from three groups, mostly of simple oxides on GaN. A change of insulator within one group's values was 0.63 eV off, against 1.03 eV for predicting no change, but among the metal oxides alone it was hardly better than predicting no change. Barriers for electrons failed the same check (1.6 eV off, no better than no change), and oxynitrides, the interface's own dipole and the other properties are unchecked.", "properties": {"barrier for holes": {"bar": "missed, with an error in a change of 0.63 eV, where 0.5 was allowed and predicting no change gives 1.03", "least_change_taken_as_resolved": "0.65 eV"}}, "failed": {"barrier for electrons": "an error in a change of 1.63 eV, against a bar of 0.50 and 1.60 for predicting no change"}}, "known_limit": "Against 12 measured cases on GaN and SiC, ten of this method's conduction edges were within about 0.8 eV, as often high as low. MgO's was about 3 eV too low, and that of an oxide of Al and Ti 1.5 eV too high. So a change in the barrier for electrons between insulators was no better than predicting none.", "caveats": ["By our own rule, a cell is partly crystallised if its cations' strongest Bragg peak is over half a perfect crystal's. Glassy ones have 0.15 to 0.4 of it, and some lie between.", "The hybrid's gaps of these glasses can miss those of real films by about 2 eV either way. Silica's is 9.9 eV against a measured 8.9 (Afanas'ev and Stesmans, 2000), and MgO's barriers on GaN are 2.3 eV for holes and 0.1 for electrons, against a measured 1.2 and 2.8 (Supardan and colleagues, 2019)."], "quench_ps": 13.8, "partly_crystallised": false, "density_g_cm3": 6.6, "optical_permittivity_zz": 3.795, "gap_ev": {"r2scan": 4.377, "hse06": 5.481, "dielectric_dependent_pbe0": 6.381, "dielectric_dependent_pbe0_with_vibrations": 5.409}, "cations": {"Ta": {"anions_around": 5.789, "median_bond_angstrom": 1.966}, "Y": {"anions_around": 6.769, "median_bond_angstrom": 2.314}}, "largest_force_left_ev_angstrom": 0.042, "structure_from_learned_potential": {"lattice_angstrom": [[11.367, 0.0, 0.0], [0.0, 11.367, 0.0], [0.0, 0.0, 11.367]], "sites_fractional": [["O", 0.0522, 0.196, 0.703], ["Y", 0.4568, 0.8385, 0.8586], ["O", 0.2184, 0.7037, 0.124], ["O", 0.6657, 0.1463, 0.0781], ["Ta", 0.2859, 0.5856, 0.7349], ["Y", 0.732, 0.7206, 0.729], ["O", 0.1785, 0.291, 0.8659], ["Y", 0.286, 0.9592, 0.3861], ["O", 0.5053, 0.1932, 0.6561], ["O", 0.6618, 0.8324, 0.8896], ["Ta", 0.041, 0.7456, 0.4293], ["O", 0.8116, 0.3282, 0.0889], ["O", 0.0179, 0.8859, 0.1169], ["O", 0.5091, 0.9483, 0.7125], ["O", 0.1366, 0.5565, 0.7776], ["Ta", 0.3317, 0.047, 0.1073], ["Ta", 0.5533, 0.5692, 0.8906], ["Ta", 0.76, 0.8615, 0.0143], ["O", 0.4312, 0.2249, 0.919], ["Ta", 0.0632, 0.7439, 0.0556], ["O", 0.6846, 0.4687, 0.3865], ["O", 0.5587, 0.4244, 0.9727], ["O", 0.6621, 0.2432, 0.8844], ["Ta", 0.0327, 0.1622, 0.5308], ["O", 0.658, 0.8743, 0.1411], ["O", 0.9313, 0.038, 0.5834], ["O", 0.4662, 0.5975, 0.2593], ["O", 0.4509, 0.1569, 0.1322], ["O", 0.0419, 0.451, 0.5791], ["O", 0.2962, 0.9871, 0.8074], ["O", 0.3672, 0.7737, 0.3611], ["O", 0.0057, 0.4104, 0.9658], ["Ta", 0.1782, 0.415, 0.4839], ["O", 0.5444, 0.6724, 0.7557], ["O", 0.2725, 0.9411, 0.5837], ["O", 0.0094, 0.5941, 0.1217], ["O", 0.8293, 0.0711, 0.2092], ["O", 0.131, 0.8496, 0.3358], ["O", 0.1837, 0.2571, 0.5028], ["Y", 0.6191, 0.0475, 0.2347], ["Y", 0.8984, 0.4535, 0.4441], ["Ta", 0.5507, 0.2624, 0.0235], ["Ta", 0.3525, 0.6298, 0.4349], ["O", 0.3025, 0.6734, 0.586], ["O", 0.0818, 0.7649, 0.899], ["O", 0.0103, 0.1908, 0.1429], ["Y", 0.8476, 0.5195, 0.0316], ["O", 0.9366, 0.6282, 0.3834], ["Ta", 0.8137, 0.909, 0.5354], ["Y", 0.0312, 0.3868, 0.7689], ["O", 0.3044, 0.7371, 0.8042], ["O", 0.7267, 0.7737, 0.5442], ["O", 0.5773, 0.421, 0.7143], ["O", 0.728, 0.1325, 0.6662], ["O", 0.1047, 0.0635, 0.4229], ["O", 0.3895, 0.5035, 0.8378], ["O", 0.8292, 0.8878, 0.7079], ["Y", 0.8889, 0.0635, 0.7798], ["Ta", 0.3893, 0.0381, 0.6528], ["O", 0.1965, 0.3673, 0.1188], ["O", 0.6966, 0.0077, 0.4634], ["O", 0.5472, 0.3548, 0.1784], ["Ta", 0.5942, 0.4934, 0.2451], ["O", 0.5942, 0.1914, 0.365], ["O", 0.501, 0.5727, 0.5056], ["O", 0.4533, 0.0534, 0.4916], ["O", 0.0686, 0.9956, 0.803], ["Ta", 0.627, 0.4787, 0.554], ["O", 0.7628, 0.5466, 0.6012], ["O", 0.9538, 0.1864, 0.9291], ["O", 0.4254, 0.9562, 0.2335], ["O", 0.6678, 0.3118, 0.5471], ["O", 0.8405, 0.3456, 0.7445], ["O", 0.2064, 0.1188, 0.9959], ["Y", 0.1625, 0.5271, 0.2193], ["O", 0.2894, 0.4411, 0.6275], ["Ta", 0.1807, 0.1157, 0.8234], ["O", 0.0715, 0.4211, 0.352], ["Y", 0.3932, 0.3213, 0.7579], ["O", 0.3704, 0.9087, 0.0216], ["O", 0.1754, 0.6313, 0.4041], ["O", 0.8234, 0.0078, 0.9675], ["O", 0.8651, 0.7341, 0.0144], ["O", 0.7014, 0.5621, 0.1514], ["Y", 0.408, 0.7666, 0.1603], ["Ta", 0.8469, 0.1699, 0.0702], ["Y", 0.1541, 0.8387, 0.7325], ["Ta", 0.6946, 0.2825, 0.7308], ["O", 0.7219, 0.5768, 0.8801], ["Ta", 0.0964, 0.2832, 0.0257], ["O", 0.2844, 0.172, 0.6989], ["O", 0.924, 0.2557, 0.4604], ["O", 0.2155, 0.047, 0.2201], ["O", 0.3099, 0.4691, 0.3803], ["O", 0.9143, 0.8747, 0.4064], ["Ta", 0.6042, 0.1416, 0.515], ["O", 0.4945, 0.6808, 0.9962], ["Y", 0.0145, 0.0096, 0.2597], ["O", 0.0449, 0.7682, 0.5898]]}, "structure_after_r2scan": {"lattice_angstrom": [[10.615, -0.14, -0.061], [-0.14, 11.722, 0.127], [-0.061, 0.127, 11.46]], "sites_fractional": [["O", 0.0348, 0.197, 0.6922], ["Y", 0.4575, 0.8421, 0.8629], ["O", 0.2244, 0.7177, 0.1321], ["O", 0.6525, 0.1344, 0.0871], ["Ta", 0.2794, 0.5931, 0.7336], ["Y", 0.7287, 0.7128, 0.7312], ["O", 0.183, 0.2997, 0.8538], ["Y", 0.2945, 0.9662, 0.3905], ["O", 0.501, 0.1949, 0.6661], ["O", 0.6758, 0.8297, 0.903], ["Ta", 0.0354, 0.7385, 0.4244], ["O", 0.7615, 0.3156, 0.0456], ["O", 0.9722, 0.8586, 0.1281], ["O", 0.5156, 0.9565, 0.7203], ["O", 0.1159, 0.5629, 0.7627], ["Ta", 0.3383, 0.0524, 0.1041], ["Ta", 0.5366, 0.5744, 0.906], ["Ta", 0.7791, 0.8489, 0.0329], ["O", 0.5344, 0.2691, 0.8873], ["Ta", 0.0587, 0.7355, 0.0608], ["O", 0.6777, 0.4697, 0.4], ["O", 0.5505, 0.4504, 0.0165], ["O", 0.7431, 0.1661, 0.8748], ["Ta", 0.0288, 0.1591, 0.5233], ["O", 0.6579, 0.8588, 0.1515], ["O", 0.9291, 0.0287, 0.5713], ["O", 0.4664, 0.6085, 0.257], ["O", 0.4249, 0.1936, 0.0958], ["O", 0.0354, 0.4454, 0.564], ["O", 0.2891, 0.9874, 0.8122], ["O", 0.3938, 0.7889, 0.3682], ["O", 0.9972, 0.4071, 0.9491], ["Ta", 0.1869, 0.4128, 0.4803], ["O", 0.5288, 0.6757, 0.7673], ["O", 0.2663, 0.9412, 0.5867], ["O", 0.0255, 0.5784, 0.1088], ["O", 0.8418, 0.0638, 0.1885], ["O", 0.1354, 0.8493, 0.3405], ["O", 0.1918, 0.2594, 0.501], ["Y", 0.6494, 0.0366, 0.2564], ["Y", 0.8953, 0.4453, 0.4219], ["Ta", 0.575, 0.2845, 0.053], ["Ta", 0.3639, 0.6443, 0.4375], ["O", 0.3006, 0.6784, 0.5846], ["O", 0.0791, 0.7725, 0.9085], ["O", 0.9847, 0.2288, 0.1203], ["Y", 0.8422, 0.5106, 0.0221], ["O", 0.9274, 0.6238, 0.3748], ["Ta", 0.8055, 0.8969, 0.5313], ["Y", 0.0142, 0.3852, 0.7523], ["O", 0.294, 0.7392, 0.8013], ["O", 0.703, 0.7706, 0.5455], ["O", 0.5642, 0.4195, 0.7229], ["O", 0.7273, 0.1362, 0.6543], ["O", 0.1105, 0.069, 0.4146], ["O", 0.3721, 0.5042, 0.8484], ["O", 0.8269, 0.8771, 0.7016], ["Y", 0.8631, 0.0497, 0.7732], ["Ta", 0.3827, 0.0405, 0.6649], ["O", 0.212, 0.3807, 0.1046], ["O", 0.6895, 0.004, 0.4651], ["O", 0.5502, 0.3505, 0.2097], ["Ta", 0.5941, 0.4954, 0.2568], ["O", 0.6217, 0.1883, 0.3624], ["O", 0.508, 0.5793, 0.519], ["O", 0.4451, 0.0703, 0.4984], ["O", 0.0532, 0.9903, 0.7931], ["Ta", 0.628, 0.4749, 0.5744], ["O", 0.7697, 0.5518, 0.6165], ["O", 0.9866, 0.1696, 0.9135], ["O", 0.4426, 0.987, 0.2361], ["O", 0.6622, 0.3138, 0.5567], ["O", 0.8111, 0.3552, 0.755], ["O", 0.213, 0.1271, 0.9903], ["Y", 0.1937, 0.5303, 0.2133], ["O", 0.286, 0.4482, 0.6312], ["Ta", 0.1549, 0.1172, 0.8279], ["O", 0.0821, 0.4251, 0.341], ["Y", 0.3757, 0.3267, 0.7615], ["O", 0.386, 0.92, 0.0267], ["O", 0.182, 0.6372, 0.3932], ["O", 0.8418, 0.994, 0.9741], ["O", 0.8595, 0.7079, 0.0151], ["O", 0.7326, 0.5407, 0.1782], ["Y", 0.438, 0.7857, 0.1694], ["Ta", 0.8385, 0.1546, 0.0402], ["Y", 0.1396, 0.8411, 0.7293], ["Ta", 0.6703, 0.261, 0.7556], ["O", 0.7139, 0.575, 0.8812], ["Ta", 0.1038, 0.2966, 0.0138], ["O", 0.2733, 0.1682, 0.7079], ["O", 0.9166, 0.2491, 0.4485], ["O", 0.2075, 0.0344, 0.2075], ["O", 0.3273, 0.4783, 0.3889], ["O", 0.9012, 0.8634, 0.3953], ["Ta", 0.6089, 0.1505, 0.5161], ["O", 0.4886, 0.6895, 0.0044], ["Y", 0.0128, 0.9875, 0.264], ["O", 0.0284, 0.7613, 0.5827]]}, "run_times": ["r²SCAN and HSE06 on the channel's crystal in our DFT code (8 atoms): 8 s on 16 vCPUs (Intel Xeon).", "melt, quench and vibrations of the glass with PET-MAD, 6 runs (99 atoms): 1,060 to 2,200 s each on 4 vCPUs (AMD EPYC, Intel Xeon).", "r²SCAN relaxation of the glass in our DFT code, 6 runs (99 atoms): 220 to 513 s each on 16 vCPUs (AMD EPYC, Intel Xeon).", "levels of the glass in our DFT code, once with HSE06 and twice with dielectric-dependent PBE0, 6 runs (99 atoms): 176 to 459 s each on 16 vCPUs (AMD EPYC, Intel Xeon).", "melt and quench of the insulator on the channel with PET-MAD, 10 runs (273 atoms): 1,175 to 2,125 s each on 16 vCPUs (AMD EPYC, Intel Xeon).", "r²SCAN relaxation of the stack in our DFT code, 10 runs (369 atoms): 215 to 579 s each on 16 vCPUs (AMD EPYC, Intel Xeon)."]}